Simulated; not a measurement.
{"formula": "VPt9Sn2", "space_group": "P4/mmm", "property": "magnetic ground state among collinear orders", "method": {"name": "r²SCAN", "program": "dft", "known_error": "On metals of V to Ni other than oxides and halides in our tests, it told rightly whether a magnet has a net moment or is an antiferromagnet in 82 of 96, made strong magnets' net moments 14% too large on average, and gave moments to 13 of 22 that have no magnetic order. Its competing phases and elements may have used any of our builds. Put on one zero, their energies agreed within 0.13 meV per atom in nine of ten, but about one magnetic run in fifty ended in another state."}, "notes": ["The moments are spins alone, and a site's is that within a sphere whose radius is about 0.4 of its atom's shortest bond.", "A label such as Pt1 counts that element's sites, in the structure's order.", "The values with spin–orbit coupling rest on a further run, with no atom moved and the spins started along c. All the others leave it out.", "The polarisation is averaged over about 0.1 eV.", "Moments that are too large can reverse the polarisation's sign, as they do in iron.", "In our tests r²SCAN made most magnetic metals' net moments too large, a few by over half. A weak moment can be several times too large, and even a large one may not be real."], "caution": "Some of these results are doubtful; see the notes after them.", "values": {"magnetic_order": "ferromagnetic", "kind_of_order_is_decided_in_this_method": false, "net_moment_μB_per_formula_unit": 1.3, "magnetisation_T": 0.08, "site_moments_μB": {"V": 1.48, "Pt1": -0.07}, "spin_polarisation_at_fermi_level_percent": 23, "with_spin_orbit": {"sizes_of_spin_moments_μB": {"V": 1.46}, "net_spin_moment_μB_per_formula_unit": 1.25}, "without_it_on_the_same_k_points": {"sizes_of_spin_moments_μB": {"V": 1.46}, "net_spin_moment_μB_per_formula_unit": 1.2}, "list_of_orders": [{"order": "spins opposed in none of the V–V pairs at 3.98 Å and all at 12.00 Å", "energy_meV_per_magnetic_atom": 0.0}, {"order": "parallel spins", "energy_meV_per_magnetic_atom": 0}, {"order": "spins opposed in all of the V–V pairs at 3.98 Å and all at 12.00 Å", "energy_meV_per_magnetic_atom": 39}, {"order": "spins opposed in all of the V–V pairs at 3.98 Å and none at 12.00 Å", "energy_meV_per_magnetic_atom": 39}]}, "structure": {"cell": {"a": 3.977, "c": 11.999}, "sites": [["V", "1a", 0, 0, 0], ["Pt", "1c", 0.5, 0.5, 0], ["Pt", "2e", 0, 0.5, 0.5], ["Pt", "2h", 0.5, 0.5, 0.3296], ["Pt", "4i", 0, 0.5, 0.157], ["Sn", "2g", 0, 0, 0.3294]], "relaxed_in": "r²SCAN", "starting_structure": "a calculated one, made by putting other elements into a structure from the Materials Project or the Crystallography Open Database and relaxing it with the learned potential PET-OMat"}, "ground_state": {"method": "r²SCAN", "program": "dft", "energy_above_hull_meV_per_atom": 4}, "notes_on_the_results": {"notes": ["By their coarse meshes of k-points, the list's energies can be several meV off.", "The magnetic order is undecided, since the lowest states are too close to rank with confidence. One of them has opposed spins and no net moment, and the values are for another.", "This is the lowest state found from eight collinear starts. The list's distances and energies, per V, are from rougher runs with fewer k-points, on the structure relaxed from parallel spins. With the full k-points, and relaxed only where that promised a gain, the best other state lies 0.2 meV per V higher. The list leaves out further states, from +40 up."]}}